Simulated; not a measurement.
{"formula": "BaMnFeP2", "space_group": "I-4m2", "property": "relaxed structure and formation energy", "method": {"name": "r²SCAN", "program": "dft", "known_error": "On magnetic metals in our tests, it missed measured formation enthalpies by 0.08 eV per atom and volumes by 2% on average. Its competing phases and elements may have used any of our builds. Put on one zero, their energies agreed within 0.13 meV per atom in nine of ten, but about one magnetic run in fifty ended in another state."}, "notes": ["A learned potential took the relaxation's first steps, and DFT finished it. No distortion of lower symmetry was looked for, except any that an order of spins or orbitals brings, so the crystal may be unstable against one.", "The hull is built from a list of measured and predicted phases of these elements, in the same method. Most of those were relaxed by a learned potential and then loosely by DFT, which in a few left the potential's cell as it was.", "In our tests the cohesive energies of 22 transition metals missed by 0.4 eV per atom on average, and a compound carries its elements' errors in proportion.", "The states at the Fermi level are averaged over about 0.1 eV.", "Our list of phases has no other structure of this formula, so none was compared.", "r²SCAN puts the magnetic metals Cr, Fe and Co too low in energy beside many of their compounds, so one that has been made can seem unstable, most of all where that element is among its competing phases. In our tests, the formation energies of CoSb, Co₂P, Zr₂Co, HfCo₂, FeGe, FeSi and Cr₃Si lay about 0.1 to 0.2 eV per atom above measured ones, but those of Pt's alloys with Cr or Fe (CrPt₃, FePt, FePt₃ and Fe₃Pt) lay about as far below.", "r²SCAN can give a metal moments that are too large, or that the real one lacks, and can choose the wrong order."], "structure": {"cell": {"a": 3.968, "c": 12.801}, "sites": [["Ba", "2a", 0, 0, 0], ["Mn", "2c", 0, 0.5, 0.25], ["Fe", "2d", 0, 0.5, 0.75], ["P", "4e", 0, 0, 0.3499]], "relaxed_in": "r²SCAN", "before_relaxation": {"source": "a calculated one from the Open Quantum Materials Database", "space_group": "I-4m2", "cell": {"a": 3.822, "c": 12.537}, "sites": [["Ba", "2a", 0, 0, 0], ["Mn", "2c", 0, 0.5, 0.25], ["Fe", "2d", 0, 0.5, 0.75], ["P", "4e", 0, 0, 0.343]]}}, "values": {"formation_energy_eV_per_atom": -0.881, "energy_above_hull_meV_per_atom": 50, "cohesive_energy_eV_per_atom": 4.22, "band_gap_eV": 0.0, "states_at_fermi_level_per_eV_per_atom": 0.27, "unenhanced_sommerfeld_coefficient_mJ_per_K2_per_mol_of_atoms": 0.64, "density_g_per_cm3": 5.11, "volume_Å3_per_atom": 20.16, "magnetic_order": "ferrimagnetic", "kind_of_order_is_decided_in_this_method": true, "net_moment_μB_per_formula_unit": 0.99, "dimensions_of_bonding": 3, "is_polar": false, "nearest_neighbours_Å": {"Fe–P": 2.36, "Mn–P": 2.36, "Ba–P": 3.4}, "neighbours": {"Ba": "8 P at 3.40 Å [BaP₈ cube]", "Mn": "4 P at 2.36 Å and 4 Fe at 2.81 Å [MnP₄ tetrahedron, angles 107 to 114°]", "Fe": "4 P at 2.36 Å and 4 Mn at 2.81 Å [FeP₄ tetrahedron, angles 107 to 114°]", "P": "2 Mn at 2.36 Å, 2 Fe at 2.36 Å and 4 Ba at 3.40 Å"}, "shortest_distances_of_other_pairs_Å": {"Ba–Mn": 3.77, "Ba–Fe": 3.77, "Ba–Ba": 3.97, "Mn–Mn": 3.97, "Fe–Fe": 3.97}, "lowest_mixture_of_other_formulas": [{"formula": "BaFe2P2", "space_group": "I4/mmm", "share_of_atoms": 0.5, "formation_energy_eV_per_atom": -0.812, "structure_is_from": "the Materials Project"}, {"formula": "BaMn2P2", "space_group": "I4/mmm", "share_of_atoms": 0.5, "formation_energy_eV_per_atom": -1.051, "structure_is_from": "the Materials Project"}], "energy_above_that_mixture_meV_per_atom": 50}, "notes_on_the_results": {"notes": ["Through its 8 P, Ba shares faces with 4 Ba, edges with 4 Ba, 4 Mn and 4 Fe, and corners with 8 Mn and 8 Fe. Through its 4 P, Mn shares edges with 4 Ba and 4 Fe, and corners with 8 Ba and 4 Mn (Mn–P–Mn 114°). Through its 4 P, Fe shares edges with 4 Ba and 4 Mn, and corners with 8 Ba and 4 Fe (Fe–P–Fe 114°).", "The formation energy is relative to bcc Ba, antiferromagnetic δ-Mn (lower in r²SCAN than its usual form), ferromagnetic bcc Fe and black P (measured enthalpies usually start from red P or else from white P, which lies higher).", "It has no gap, as the valence and conduction bands overlap, by at least 0.32 eV."]}, "run_times": {"relaxation_and_ground_state": ["The learned potential PET-OMat, first guess at the structure, which DFT may not use (5 atoms): 8 s on 4 vCPUs (Intel Xeon).", "r²SCAN single point (5 atoms, 100 k-points, spin-polarised): 59 s on 4 vCPUs (AMD EPYC).", "r²SCAN relaxation (5 atoms, 400 k-points, spin-polarised, 6 steps): 26 s on 4 vCPUs (AMD EPYC).", "r²SCAN relaxation, 2 runs (spin-polarised): 21 s (10 atoms, 200 k-points, 6 steps) and 69 s (20 atoms, 120 k-points, 5 steps) on 16 vCPUs (AMD EPYC).", "r²SCAN single point, 10 runs (spin-polarised): from 12 s (5 atoms, 392 k-points, light settings) to 32 s (5 atoms, 972 k-points) on 4 vCPUs (AMD EPYC), summing to 3.1 min.", "r²SCAN single point, 5 runs (spin-polarised): from 13 s (10 atoms, 288 k-points, light settings) to 79 s (20 atoms, 245 k-points) on 16 vCPUs (AMD EPYC), summing to 2.6 min.", "r²SCAN single point with band energies, 2 runs (5 atoms, 972 k-points, spin-polarised): 21 s (bands at 210 k-points) and 26 s (bands at 627 k-points) on 16 vCPUs.", "r²SCAN single point with band energies, 2 runs (5 atoms, 972 k-points, spin-polarised): 29 s (bands at 14 k-points) and 32 s (bands at 17 k-points) on 4 vCPUs (AMD EPYC).", "Together these used 1.7 vCPU-hours."]}}